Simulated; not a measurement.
{"formula": "ZnSiO3", "space_group": "C2/c", "property": "point defect", "of": {"defect": "Si on Zn's site", "site": ["Zn", "4e", 0, 0.766, 0.25]}, "method": {"name": "r²SCAN supercell at one k-point, searched from several starting structures in PBEsol, corrected for its size, and set against HSE06's band edges", "program": "VASP 6.6.1, with our DFT code for the band edges and the permittivity, and pydefect 0.10.1 for the correction", "known_error": "This sort of defect wasn't checked systematically, but donors' levels deeper than 0.1 eV were 0.4 eV from measured ones on average, and anion vacancies' 0.6 eV; formation energies were 0.5 eV off for Schottky and Frenkel pairs, nearly all in halides, and a like calculation of neutral oxygen vacancies was 0.8 eV off."}, "notes": ["The remaining notes are on the crystal's structure and ground state.", "The measured crystal that matches it was made under high pressure, and may be only metastable at normal pressure.", "The gap in r²SCAN is typically 20 to 30% too narrow, by our tests."], "caution": "Some of these results are doubtful; see the notes after them.", "values": {"host_band_gap_eV": 5.54, "stable_charges": [2, 1, 0], "further_charges_may_be_stable": true, "transition_levels": [{"charges": "+2/+1", "above_valence_band_eV": 4.69, "below_conduction_band_eV": 0.86}, {"charges": "+1/0", "above_valence_band_eV": 4.69, "below_conduction_band_eV": 0.85}], "formation_energy_with_fermi_level_at_valence_band_top_eV": {"+2": -5.4, "+1": -0.71, "0": 3.98}, "formation_energy_with_fermi_level_in_mid_gap_eV": 0.15, "growth_for_these_energies": {"favours_the_defect": "most", "chemical_potentials_from_elements_at_0_K_eV": {"Si": -2.29, "Zn": 0.0}, "in_equilibrium_with": ["the phases into which the crystal would decompose, in its place", "elemental Zn", "solid SiO₂ from the Materials Project"]}, "opposite_growth": {"chemical_potentials_from_elements_at_0_K_eV": {"Si": -6.86, "Zn": -2.29}, "in_equilibrium_with": ["the phases into which the crystal would decompose, in its place", "O₂ gas at 1000 K and 1 bar", "solid Zn₂SiO₄ from the Materials Project"], "adds_to_formation_energy_eV": 2.29}, "unpaired_electrons": {"+2": 0, "+1": 1, "0": 0}, "capture_of_a_carrier": {"charge_before": 1, "captures": "hole", "zero_phonon_line_eV": 4.69, "relaxation_energy_eV": 2.54, "mean_phonon_energy_meV": 60, "huang_rhys_factor": 42.1, "classical_barrier_to_nonradiative_capture_eV": 0.45, "emission_peak_if_radiative_eV": 2.15, "emission_width_at_300_K_eV": 1.02}}, "structure": {"cell": {"a": 9.8, "b": 9.204, "c": 5.294, "beta": 111.72}, "sites": [["Zn", "4e", 0, 0.109, 0.25], ["Zn", "4e", 0, 0.766, 0.25], ["Si", "8f", 0.1976, 0.4154, 0.2334], ["O", "8f", 0.1207, 0.2606, 0.1253], ["O", "8f", 0.1231, 0.0865, 0.644], ["O", "8f", 0.1448, 0.4735, 0.4737]], "relaxed_in": "r²SCAN", "starting_structure": "a measured one from the Crystallography Open Database"}, "ground_state": {"method": "r²SCAN", "program": "our DFT code", "energy_above_hull_meV_per_atom": 28, "magnetic_order": "none"}, "notes_on_the_results": {"notes": ["Charges from +2 to 0 were calculated, in a supercell of 80 atoms whose images lie 9.8 Å apart. There, at one mean-value k-point, away from Γ, VASP relaxed ten defect structures with PBEsol, and then, with r²SCAN, the best at each charge that the defect held. A relaxation stops, often at its first step in the second functional, once it is predicted to gain under 4 meV more in the first or 8 meV in the second, and that gain is counted. One that runs out of steps may have up to 50 meV left. The size correction (after Kumagai and Oba) uses a static permittivity of 6.1 to 9.9 by axis. Of two sites it is on the one that is lowest at a charge of +2, by 0.60 eV in PBEsol. Its other charges were started only there, and on another site its levels may differ.", "Aligned by the mean electrostatic potential, HSE06's valence-band top lies 0.98 eV below r²SCAN's, and its conduction-band bottom 0.37 eV above r²SCAN's, whose gap is 4.19 eV with the supercell's settings. Unless it is said below, a deep level stays put while those edges move, so its depth changes by that edge's shift.", "At a charge of +2, it has 4 O at 1.62 to 1.67 Å, where Zn had 4 O at 1.91 to 2.03 Å, and lies 0.3 Å off the site. At a charge of +1, with one unpaired electron and 51% of the atoms' spin on one Si, it has 4 O at 1.74 to 1.81 Å, where Zn had 4 O at 1.91 to 2.03 Å. At a charge of 0, it has 3 O at 1.83 to 1.86 Å, where Zn had 4 O at 1.91 to 2.03 Å (of which 1 O is now 2.44 Å away).", "These energies put the crystal 28 meV per atom above its competing phases of other formulas, which is within the functional's error, so it is taken as level with them, which narrows the chemical potentials' range or fixes them.", "At a charge of +1 the defect can capture a hole from the valence-band top, which frees 4.69 eV. The atoms then move, by 4.5 amu^½ Å in mass-weighted distance, and give 2.54 eV to phonons, so the emission peaks at 2.15 eV. Of that relaxation, 0.50 eV is the correction for the cell's size, mostly for the ions' polarisation beyond it. The motion and its forces are only those within the cell. By the forces that set off that motion, the phonons' mean energy is 60 meV, and so the Huang–Rhys factor is 42. That makes the band 0.92 eV wide at half its height in the cold, and 1.02 eV at 300 K. The two states' parabolas cross 0.45 eV up, which is the classical barrier to capture without light. Any error in HSE06's gap passes into these energies. Stiff modes rule the phonons' mean energy, so the Huang–Rhys factor is a lower bound. The hole is taken from its band's edge, though by this method it first traps itself in this crystal, by 0.60 eV, which would lower the zero-phonon line by as much. In our tests in GaN, this method's emission peaks were 0.15 to 0.9 eV too low.", "No run was made at a negative charge, since the search stops where PBEsol shows no level of the defect's own for more electrons, so such a state isn't ruled out.", "O₂ is taken as no richer than at 1000 K and 1 bar, and all else is at 0 K. With the Fermi level less than 2.70 eV above the valence-band top its energy is below zero, so it would form until it had pushed the Fermi level back.", "The charge +1 is stable by only 0.01 eV, which is within this method's error, so it may not be stable at all. Only the nearest neighbours are listed, so longer bonds may be left out. HSE06 often makes so wide a gap too narrow, by a few tenths of an eV or, in the widest, by over 2 eV, so levels may lie further from one edge or both than is given, and one just inside the true gap may be missed. The edges' error also passes into the formation energies of charged states, and of those with a shallow or localised carrier."]}, "run_times": {"this_property": ["Our DFT code, r²SCAN single point (20 atoms, 45 k-points): 14 s on 4 vCPUs (Intel Xeon Platinum 8259CL).", "Our DFT code, HSE06 single point with band energies (20 atoms, 24 k-points, bands at 1 k-point): 40 s on 16 vCPUs (AMD EPYC).", "Our DFT code, r²SCAN single point with band energies (20 atoms, 90 k-points, bands at 4 k-points): 15 s on 4 vCPUs (AMD EPYC).", "Our DFT code, r²SCAN DFPT Γ-point phonons, permittivity and Born charges with their ground state (20 atoms, 45 k-points, further k-points of its own for the field's response): 4 s on one H100 GPU.", "pydefect, finite-size charge corrections, 9 runs: 2 to 3 s each on 4 vCPUs (AMD EPYC), summing to 19 s.", "Its runs, timed or not, include those on the perfect crystal, and any on an element, but not those behind its hull of competing phases."]}}